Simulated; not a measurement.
{"formula": "Y2TaPt4Si3", "space_group": "P-4m2", "property": "orbital make-up of the electronic states", "method": {"name": "r²SCAN, with Löwdin's projections of the states", "program": "our DFT code", "known_error": "In our tests on 61 crystals, our DFT code and VASP agreed within 0.05 eV on a centre and 1 point on a share nine times in ten, but another choice of orbitals often changes a share by 10 to 60% of itself, and typically moves a centre by 0.1 eV, or by 0.3 for an early metal's d and 0.7 for a metal's p."}, "notes": ["Our DFT code projects the states on free atoms' orbitals, made orthogonal by Löwdin's method, and our own script averages over energy, so counts and shares are approximate.", "A shell's centre is the mean energy of the middle 80% of its filled states, over all its element's atoms, and its marks are the means around their 10% and 90% points. Its count includes its share of the bonds, so a formally empty shell has one too.", "Energies are from the Fermi level, and states are counted down to −12 eV, or −17 for Y 4d, Ta 5d and Si 3p. A shell may have gaps between its marks, so its centre is a mean and needn't be a level. Weight in a distant band can pull a mark far out, and the centre too.", "Densities of states are of both spins, and are converged to about 5%, except beside narrow peaks and in dips. Those at the Fermi level are averaged over about 0.1 eV, so beside a steep edge they take in its tail.", "The rest of the states lies in shells that aren't named, such as most elements' outer s, or in no orbital, as between the atoms. Most metals' empty p shells aren't projected on, so their neighbours' counts and shares take in part of that weight.", "The d shell of Y is wide enough to take in part of the neighbours' states, so its weight in the filled states and at the Fermi level can be too high.", "These states are calculated without spin–orbit coupling, which would split Pt 5d and Ta 5d."], "values": {"filled_shells": {"Y 4d": {"electrons_per_atom": 2.1, "centre_eV": -2.72, "lower_mark_eV": -7.6, "upper_mark_eV": -0.3}, "Ta 5d": {"electrons_per_atom": 4.0, "centre_eV": -2.99, "lower_mark_eV": -6.3, "upper_mark_eV": -0.4}, "Pt 5d": {"electrons_per_atom": 8.9, "centre_eV": -4.51, "lower_mark_eV": -6.2, "upper_mark_eV": -2.4}, "Si 3p": {"electrons_per_atom": 3.0, "centre_eV": -4.1, "lower_mark_eV": -6.8, "upper_mark_eV": -0.8}}, "states_at_the_fermi_level_per_eV_per_atom": 0.49, "mean_states_per_eV_per_atom_in_ranges_from_the_fermi_level": {"−1.5 to 0 eV": 0.54, "−0.3 to 0 eV": 0.66, "0 to 0.3 eV": 0.42, "0 to 1.5 eV": 0.39}, "shares_at_the_fermi_level_percent": {"Y 4d": 28, "Pt 5d": 27, "Si 3p": 17, "Ta 5d": 11, "the rest": 17}, "states_at_the_fermi_level_per_eV_per_atom_of_its_element": {"Y 4d": 0.7, "Ta 5d": 0.55, "Pt 5d": 0.33, "Si 3p": 0.28}}, "structure": {"cell": {"a": 4.141, "c": 10.438}, "sites": [["Y", "2g", 0, 0.5, 0.2635], ["Ta", "1a", 0, 0, 0], ["Pt", "1c", 0.5, 0.5, 0.5], ["Pt", "1d", 0, 0, 0.5], ["Pt", "2g", 0, 0.5, 0.8588], ["Si", "1b", 0.5, 0.5, 0], ["Si", "2g", 0, 0.5, 0.6332]], "relaxed_in": "r²SCAN", "starting_structure": "a calculated one from the Alexandria database"}, "ground_state": {"method": "r²SCAN", "program": "our DFT code", "energy_above_hull_meV_per_atom": 61, "magnetic_order": "none"}, "notes_on_the_results": {"notes": ["Within 1.5 eV of the Fermi level the density of states, per eV and atom and averaged over about 0.1 eV, is highest (0.78) at −0.30 eV. It stays above half of that from −2.12 to +0.23 eV, which reaches beyond those 1.5 eV. Within 1.5 eV of the Fermi level it is lowest (0.19) at +0.80 eV."]}, "run_times": {"this_property": ["Our DFT code, r²SCAN single point with density of states (10 atoms, 324 k-points, 1,792-point k-mesh for the density of states): 47 s on 16 vCPUs (Intel Xeon)."]}}